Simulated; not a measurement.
{"formula": "YNb6Sn6", "space_group": "Immm", "property": "Bader charges", "method": {"name": "r²SCAN, with Bader's analysis of the density", "program": "our DFT code", "known_error": "In our tests on over 100 crystals, our DFT code's and VASP's mean charges of an element differed by 0.01 e in the median, and by about 0.3 e at most, in perchlorates, where our DFT code's match a calculation with all the electrons."}, "notes": ["Sites are numbered by element in the order of the structure's list, and are given only where an element's atoms differ by 0.05 e or more.", "A Bader charge is not an oxidation state: in a salt it's usually smaller, and in an alloy it also counts how the atoms share the space.", "Our own script averages the atoms' charges, and gives any maximum of the density on a bond between two like atoms of a non-metal or metalloid to those atoms.", "Electrons between the atoms, as in an electride, count as an atom's unless the density has a maximum there.", "The values leave out spin–orbit coupling."], "caution": "The crystal's structure or ground state is in some doubt; see the notes after the results.", "values": {"mean_charges_e": {"Y": 1.61, "Nb": 0.48, "Sn": -0.75}, "charges_of_unlike_sites_e": {"Sn1": -0.73, "Sn2": -0.67, "Sn3": -0.85}, "mean_basin_volumes_Å3": {"Y": 16.6, "Nb": 17.6, "Sn": 25.9}}, "structure": {"cell": {"a": 5.788, "b": 9.592, "c": 10.014}, "sites": [["Y", "2a", 0, 0, 0], ["Nb", "4h", 0, 0.2473, 0.5], ["Nb", "8k", 0.25, 0.25, 0.25], ["Sn", "4g", 0, 0.3272, 0], ["Sn", "4i", 0, 0, 0.3325], ["Sn", "4j", 0.5, 0, 0.1639]], "relaxed_in": "r²SCAN", "starting_structure": "a calculated one from the Alexandria database"}, "ground_state": {"method": "r²SCAN", "program": "our DFT code", "energy_above_hull_meV_per_atom": 10, "magnetic_order": "none"}, "notes_on_the_results": {"notes": ["The remaining notes are on the crystal's structure and ground state.", "The crystal lies 10 meV per atom above another structure of this formula, a measured one (COD 4328405) in space group P6/mmm."]}, "run_times": {"this_property": ["Our DFT code, r²SCAN single point with Bader charges (13 atoms, 320 k-points): 20 s on 16 vCPUs (Intel Xeon)."]}}